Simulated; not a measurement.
{"formula": "WRu7", "space_group": "P-6m2", "property": "Mössbauer parameters", "of": {"nucleus": "99Ru"}, "method": {"name": "r²SCAN", "program": "dft", "known_error": "In our tests its isomer shifts missed 11 measured ones by 0.06 mm/s on average, of a range of 1.9."}, "notes": ["The parameters are for atoms at rest. Velocities are for the γ ray of 89.4 keV. The coupling is eQVzz, for the excited level's tabulated quadrupole moment Q of +231 mb (Stone, IAEA, INDC(NDS)-0833, 2021). A site's number counts its element's sites in the structure's order.", "The isomer shift is against Ru metal, from the density at the nucleus by a straight line that is fitted to the measured shifts of 11 sites. Four of those are complex ions, which we calculated in salts of our own choice. We haven't compared this nucleus's calculated couplings with measured ones.", "Spin–orbit coupling is left out, which can move the gradients at and beside W. In our tests it moved some heavy elements' by next to nothing, and Bi's in Bi₂Se₃ by over half.", "Where the asymmetry is near 1, the signs and Vzz's axis say little."], "values": {"sites": {"Ru1": {"isomer_shift_mm_per_s": 0.03, "quadrupole_coupling_mm_per_s": -0.09, "Vzz_1e21_V_per_m2": -1.2, "asymmetry": 0, "Vzz_axis": "along c"}, "Ru2": {"isomer_shift_mm_per_s": 0.04, "quadrupole_coupling_mm_per_s": 0.15, "Vzz_1e21_V_per_m2": 2.0, "asymmetry": 0.63, "Vzz_axis": "at right angles to c"}, "Ru3": {"isomer_shift_mm_per_s": 0.03, "quadrupole_coupling_mm_per_s": 0.34, "Vzz_1e21_V_per_m2": 4.33, "asymmetry": 0.84, "Vzz_axis": "at right angles to c (towards a neighbouring Ru)"}}, "mean_isomer_shift_mm_per_s": 0.03}, "structure": {"cell": {"a": 5.44, "c": 4.299}, "sites": [["W", "1a", 0, 0, 0], ["Ru", "1d", "1/3", "2/3", 0.5], ["Ru", "3j", 0.4966, 0.5034, 0], ["Ru", "3k", 0.8309, 0.1691, 0.5]], "relaxed_in": "r²SCAN", "starting_structure": "an ordered model of a disordered alloy, made by putting other elements into a structure from the Materials Project or the Crystallography Open Database and relaxing it with the learned potential PET-OMat"}, "ground_state": {"method": "r²SCAN", "program": "dft", "energy_above_hull_meV_per_atom": 0, "magnetic_order": "none"}, "notes_on_the_results": {"notes": ["By Löwdin's projections, Ru1's d orbitals hold 7.17 electrons, and dxy + dx²−y² − (dxz + dyz)/2 − dz² is +0.03, with z along the axis of Vzz; Ru2's d orbitals hold 7.21 electrons, and dxy + dx²−y² − (dxz + dyz)/2 − dz² is +0.02, with z along the axis of Vzz; Ru3's d orbitals hold 7.21 electrons, and dxy + dx²−y² − (dxz + dyz)/2 − dz² is +0.09, with z along the axis of Vzz. These counts move charge from anions to cations, so they compare only between sites with like neighbours, and to about 0.03 electron. A positive imbalance makes Vzz more positive, but uneven p orbitals, which aren't counted, often outweigh it."]}, "run_times": {"this_property": ["r²SCAN single point with electric field gradients (8 atoms, 4,275 k-points): 20 s on 16 vCPUs (AMD EPYC).", "r²SCAN single point with electric field gradients (8 atoms, 2,160 k-points): 54 s on 4 vCPUs (AMD EPYC).", "r²SCAN single point (8 atoms, 972 k-points): 25 s on 4 vCPUs (AMD EPYC).", "Together these used 11 vCPU-minutes."]}}